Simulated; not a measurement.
{"formula": "C9H4MnN2O4", "space_group": "P2_1/c", "property": "band gap and magnetic moments under pressure", "method": {"name": "r²SCAN+rVV10, from cells of slightly less and more volume with the shape and atoms relaxed, at 0 K", "program": "dft", "known_error": "In our tests of r²SCAN on nine mostly stiff crystals without moments, the gap's dE/d ln V was on average 1.0 eV from the measured one and its dE/dP 7 meV per GPa, though a soft crystal's error per GPa can be many times that, and those tests say nothing of a magnet's slopes."}, "notes": ["Its molecules, chains or layers are only weakly bound to one another, so the modulus, and any slope per GPa, is rough.", "The remaining notes are on the crystal's structure and ground state.", "Without a U, the gap in r²SCAN+rVV10 of a compound with moments on an open d shell can be several times too narrow.", "r²SCAN+rVV10 can choose the wrong magnetic order, or give one to a crystal that really has none."], "values": {"gap_slope_with_pressure_meV_per_GPa": -66.2, "gap_slope_with_log_volume_eV": 1.6, "least_direct_gap_slope_with_log_volume_eV": 1.58, "log_moment_slope_with_log_volume": 0.02, "hydrostatic_bulk_modulus_GPa": 24.1}, "structure": {"cell": {"a": 10.19, "b": 5.897, "c": 15.686, "beta": 122.75}, "sites": [["Mn", "4e", 0.0777, 0.2149, 0.3335], ["C", "4e", 0.142, 0.6034, 0.4787], ["C", "4e", 0.1853, 0.0726, 0.7017], ["C", "4e", 0.2506, 0.6381, 0.8086], ["C", "4e", 0.3463, 0.015, 0.7879], ["C", "4e", 0.3582, 0.0822, 0.0458], ["C", "4e", 0.3756, 0.689, 0.3431], ["C", "4e", 0.3882, 0.6183, 0.6026], ["C", "4e", 0.4649, 0.1696, 0.8135], ["C", "4e", 0.4765, 0.2386, 0.0735], ["O", "4e", 0.0763, 0.4165, 0.2212], ["O", "4e", 0.1386, 0.6347, 0.7162], ["O", "4e", 0.1607, 0.1098, 0.6168], ["O", "4e", 0.263, 0.4969, 0.8732], ["N", "4e", 0.2019, 0.0856, 0.9679], ["N", "4e", 0.2483, 0.7307, 0.5572], ["H", "4e", 0.0216, 0.6556, 0.4312], ["H", "4e", 0.2249, 0.6176, 0.0791], ["H", "4e", 0.4421, 0.1756, 0.2703], ["H", "4e", 0.4539, 0.1038, 0.5327]], "relaxed_in": "r²SCAN+rVV10", "starting_structure": "a measured one from the Crystallography Open Database"}, "ground_state": {"method": "r²SCAN+rVV10", "program": "dft", "energy_above_hull_meV_per_atom": 172, "band_gap_eV": 2.37, "magnetic_order": "antiferromagnetic"}, "notes_on_the_results": {"notes": ["With 2% less and more volume (steps of 0.02 in ln V), and the shape and atoms relaxed, in the same magnetic order, the pressure changes by +0.52 and −0.45 GPa, which is a bulk modulus of 24.1 GPa. Each 1% of volume changes a by 0.02%, b by 0.19% and c by 0.97%, and the angles too.", "The r²SCAN+rVV10 gap changes by −33 meV when squeezed and by +31 meV when stretched, so dE/d ln V is 1.60 eV and dE/dP is −66.2 meV per GPa.", "The least direct gap changes by −32 meV when squeezed and by +31 meV when stretched, so its dE/d ln V is 1.58 eV and its dE/dP is −65.3 meV per GPa.", "The integral of the spin density's size, which is 0.25 μB per atom, changes by −0.04% when squeezed and by +0.03% when stretched, so d ln m/d ln V is 0.02."]}, "run_times": {"this_property": ["r²SCAN+rVV10 relaxation in a fixed cell, 9 runs (80 atoms, 60 k-points, spin-polarised): from 2.3 min (4 steps) to 10 min (8 steps) on 16 vCPUs (Intel Xeon), summing to 63 min.", "r²SCAN+rVV10 single point with band energies, 3 runs (80 atoms, 60 k-points, bands at 42 k-points, spin-polarised): 2.1 to 3.9 min each on 16 vCPUs (Intel Xeon), summing to 9.2 min.", "Together these used 19 vCPU-hours."]}}